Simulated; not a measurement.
{"formula": "Sr3GeS4", "space_group": "Pmm2", "property": "band gap under pressure", "method": {"name": "r²SCAN+rVV10, from cells of slightly less and more volume with the shape and atoms relaxed, at 0 K", "program": "dft", "known_error": "In our tests of r²SCAN on nine mostly stiff crystals without moments, the gap's dE/d ln V was on average 1.0 eV from the measured one and its dE/dP 7 meV per GPa, though a soft crystal's error per GPa can be many times that."}, "notes": ["The remaining notes are on the crystal's structure and ground state.", "The gap in r²SCAN+rVV10 is typically 20 to 30% too narrow, by our tests."], "caution": "The crystal's structure or ground state is in some doubt; see the notes after the results.", "values": {"gap_slope_with_pressure_meV_per_GPa": -29.3, "gap_slope_with_log_volume_eV": 1.54, "least_direct_gap_slope_with_log_volume_eV": 1.87, "hydrostatic_bulk_modulus_GPa": 52.4}, "structure": {"cell": {"a": 4.132, "b": 11.753, "c": 4.268}, "sites": [["Sr", "1a", 0, 0, 0], ["Sr", "2h", 0.5, 0.257, 0.5016], ["Ge", "1b", 0, 0.5, 0.989], ["S", "1c", 0.5, 0, 0.5005], ["S", "1d", 0.5, 0.5, 0.6446], ["S", "2g", 0, 0.2578, 1.0004]], "relaxed_in": "r²SCAN+rVV10", "starting_structure": "a calculated one from the Open Quantum Materials Database"}, "ground_state": {"method": "r²SCAN+rVV10", "program": "dft", "energy_above_hull_meV_per_atom": 87, "band_gap_eV": 1.45, "magnetic_order": "none"}, "notes_on_the_results": {"notes": ["With 2% less and more volume (steps of 0.02 in ln V), and the shape and atoms relaxed, the pressure changes by +1.09 and −1.00 GPa, which is a bulk modulus of 52.4 GPa. Each 1% of volume changes a by 0.30%, b by 0.35% and c by 0.35%.", "The r²SCAN+rVV10 gap changes by −31 meV when squeezed and by +30 meV when stretched, so dE/d ln V is 1.54 eV and dE/dP is −29.3 meV per GPa.", "The least direct gap changes by −39 meV when squeezed and by +36 meV when stretched, so its dE/d ln V is 1.87 eV and its dE/dP is −35.8 meV per GPa.", "The remaining notes are on the crystal's structure and ground state.", "Another structure of this formula, one from Alexandria in space group Pmn2_1, lies 31 meV per atom below the crystal."]}, "run_times": {"this_property": ["r²SCAN+rVV10 relaxation in a fixed cell, 6 runs (8 atoms, 196 k-points): from 12 s (1 step) to 26 s (4 steps) on 16 vCPUs, summing to 2.0 min.", "r²SCAN+rVV10 single point with band energies, 3 runs (8 atoms, 50 k-points, bands at 52 k-points): 21 to 25 s each on 4 vCPUs (Intel Xeon), summing to 67 s.", "Together these used 36 vCPU-minutes."]}}